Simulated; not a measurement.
{"formula": "MgAl2B28", "space_group": "Cm", "property": "band gap under pressure", "method": {"name": "r²SCAN, from cells of slightly less and more volume with the shape and atoms relaxed, at 0 K", "program": "dft", "known_error": "In our tests of r²SCAN on nine mostly stiff crystals without moments, the gap's dE/d ln V was on average 1.0 eV from the measured one and its dE/dP 7 meV per GPa, though a soft crystal's error per GPa can be many times that."}, "structure": {"cell": {"a": 9.918, "b": 10.233, "c": 5.872, "beta": 125.71}, "sites": [["Mg", "2a", -0.0014, 0, -0.0022], ["Al", "2a", 0.2778, 0, 0.8629], ["Al", "2a", 0.6148, 0, 0.7989], ["B", "4b", 0.0289, 0.1848, 0.6207], ["B", "4b", 0.0305, 0.1851, 0.3125], ["B", "4b", 0.0442, 0.3356, 0.4803], ["B", "4b", 0.1902, 0.3383, 0.1341], ["B", "4b", 0.2024, 0.1873, 0.298], ["B", "4b", 0.2031, 0.1881, 0.9866], ["B", "4b", 0.2441, 0.403, 0.6787], ["B", "4b", 0.3183, 0.3324, 0.5075], ["B", "4b", 0.3201, 0.3302, 0.0101], ["B", "4b", 0.3422, 0.0852, 0.2818], ["B", "4b", 0.3903, 0.417, 0.3297], ["B", "4b", 0.4104, 0.172, 0.5983], ["B", "4b", 0.4171, 0.1737, 0.1087], ["B", "4b", 0.4847, 0.0996, 0.9223]], "relaxed_in": "r²SCAN", "starting_structure": "a calculated one from the Alexandria database"}, "values": {"gap_slope_with_pressure_meV_per_GPa": -6.4, "gap_slope_with_log_volume_eV": 1.2, "least_direct_gap_slope_with_log_volume_eV": 1.56, "hydrostatic_bulk_modulus_GPa": 187}, "ground_state": {"method": "r²SCAN", "program": "dft", "energy_above_hull_meV_per_atom": 22, "band_gap_eV": 0.61, "magnetic_order": "none"}, "notes_on_the_results": {"notes": ["With 2% less and more volume (steps of 0.02 in ln V), and the shape and atoms relaxed, the pressure changes by +3.89 and −3.59 GPa, which is a bulk modulus of 187 GPa. Each 1% of volume changes a by 0.30%, b by 0.38% and c by 0.28%, and the angles too.", "The r²SCAN gap changes by −21 meV when squeezed and by +27 meV when stretched, so dE/d ln V is 1.20 eV and dE/dP is −6.4 meV per GPa.", "The least direct gap changes by −29 meV when squeezed and by +33 meV when stretched, so its dE/d ln V is 1.56 eV and its dE/dP is −8.3 meV per GPa.", "The remaining notes are on the crystal's structure and ground state.", "The crystal lies 22 meV per atom above another structure of this formula, one from the Materials Project in space group P1.", "At its size, the gap in r²SCAN is typically 20 to 40% too narrow, by our tests, and can be under half the real one."]}, "run_times": {"this_property": ["r²SCAN relaxation in a fixed cell, 7 runs (31 atoms, 168 k-points): from 21 s (2 steps) to 44 s (5 steps) on 16 vCPUs (AMD EPYC), summing to 3.5 min.", "r²SCAN single point with band energies, 3 runs (31 atoms, 100 k-points, bands at 64 k-points): 11 to 13 s each on 16 vCPUs (AMD EPYC), summing to 36 s.", "Together these used 65 vCPU-minutes."]}}